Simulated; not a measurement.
{"material": "Tl(0001) on Ni₂B(101) (CuAl₂ structure)", "family": "metal films on borides", "design": {"metal": "Tl(0001)", "substrate": "Ni2B(101)"}, "interface": "Tl(0001) on Ni₂B(101) (CuAl₂ structure)", "metal_structure": "hcp", "model": "A clean film on a clean face, at 0 K. It is strained to a common cell with at least six of its atoms to a layer, and never to a smaller one or a multiple of that, even where the two lattices match, so it usually meets the face at many different sites. The work of adhesion is the work to part them, or twice the metal's surface energy if that is less. The contact angle follows from it by the Young–Dupré equation.", "method": "r²SCAN+rVV10 with PAW at 450 eV, in the DFT code. The learned potential PET-MAD searched for the face's reconstruction and the film's placing, and DFT relaxed the lowest that it found, with the ceramic's lower half held and the film's outer layers rigid. There is no dipole correction. Each material's crystal and surface energy, and an insulator's band edges, were calculated once beforehand, and aren't among this design's timed runs.", "check_against_measurements": {"summary": "The work of adhesion was compared with published wetting, mostly read at second hand (Samsonov 1973, Passerone 2006 and 2007, and others). Nearly all is of liquid drops, whose works were divided by 0.78, the median ratio of the liquids' measured tensions to the calculated surface energies. On 18 pairs, changes were 1.21 J/m² off, against 1.36 for predicting none. All 18 were calculated to wet fully, though 13 were measured at over 90°, perhaps on oxidised faces. Each value is then twice the metal's surface energy, whatever the substrate. With one disputed pair, Cu on TiB₂, the method is no better than predicting no change. The height is unchecked. Those pairs are all on TiB₂, ZrB₂ and HfB₂, so the other borides are unchecked, as are films of Sb, Bi and compounds.", "properties": {"work of adhesion": {"bar": "missed, with an error in a change of 1.21 J/m² where at most 0.45 was allowed, and 55% of signs right where 80% were needed", "least_change_taken_as_resolved": "1.3 J/m²"}}}, "caution": "Some of these results are doubtful; see the notes after them.", "work_of_adhesion_J_per_m2": 0.94, "work_to_part_J_per_m2": 2.06, "work_to_part_before_sides_relax_J_per_m2": 2.3, "work_to_part_by_PET_MAD_J_per_m2": 1.68, "given_back_as_sides_relax_J_per_m2": {"film": 0.16, "ceramic": 0.08}, "contact_angle_degrees": 0, "metal_surface_energy_J_per_m2": 0.47, "ceramic_surface_energy_mean_of_both_faces_J_per_m2": 2.85, "first_layer_above_highest_ceramic_atom_angstrom": 1.91, "first_layer_to_nearest_ceramic_atom": {"Tl–Ni": {"least_angstrom": 2.63, "mean_angstrom": 2.73, "film_atoms": 9, "film_atoms_near_the_least": 9, "near_means_within_angstrom": 0.35}, "Tl–B": {"least_angstrom": 2.53, "mean_angstrom": 2.79, "film_atoms": 9, "film_atoms_near_the_least": 6, "near_means_within_angstrom": 0.35}}, "in_the_top_angstrom_of_a_cell_of_the_bare_face": "2 Ni and 1 B", "area_angstrom2": 95.4, "film_principal_strains": [0.0683, -0.0583], "angle_as_laid_between_film_shortest_in_plane_bond_and_face_shortest_repeat_degrees": 14.5, "k_mesh": [3, 3, 1], "crystals": ["Ni₂B is indexed in I4/mcm, with a = 4.919 Å, c = 4.199 Å, as DFT relaxed it. It started from the Crystallography Open Database's entry 1511265, which PET-MAD relaxed first."], "structure_relaxed_by_PET_MAD": {"cell_angstrom": [[-5.956, -7.831, 0.0], [6.233, -7.831, 0.0], [0.0, 0.0, 30.031]], "elements": ["Ni", "Ni", "Ni", "Ni", "Ni", "Ni", "B", "B", "B", "B", "B", "B", "Ni", "Ni", "Ni", "Ni", "Ni", "Ni", "Ni", "Ni", "Ni", "Ni", "Ni", "Ni", "B", "B", "B", "B", "B", "B", "Ni", "Ni", "Ni", "Ni", "Ni", "Ni", "Ni", "Ni", "Ni", "Ni", "Ni", "Ni", "B", "B", "B", "B", "B", "B", "Ni", "Ni", "Ni", "Ni", "Ni", "Ni", "Ni", "Ni", "Ni", "Ni", "Ni", "Ni", "B", "B", "B", "B", "B", "B", "Ni", "Ni", "Ni", "Ni", "Ni", "Ni", "Ni", "Ni", "Ni", "Ni", "Ni", "Ni", "B", "B", "B", "B", "B", "B", "Ni", "Ni", "Ni", "Ni", "Ni", "Ni", "Ni", "Ni", "Ni", "Ni", "Ni", "Ni", "B", "B", "B", "B", "B", "B", "Ni", "Ni", "Ni", "Ni", "Ni", "Ni", "Tl", "Tl", "Tl", "Tl", "Tl", "Tl", "Tl", "Tl", "Tl", "Tl", "Tl", "Tl", "Tl", "Tl", "Tl", "Tl", "Tl", "Tl", "Tl", "Tl", "Tl", "Tl", "Tl", "Tl", "Tl", "Tl", "Tl", "Tl", "Tl", "Tl", "Tl", "Tl", "Tl", "Tl", "Tl", "Tl"], "positions_angstrom": [[1.491, -8.349, 5.5], [0.406, -4.434, 5.5], [5.554, -8.349, 5.5], [-1.487, -12.264, 5.5], [-2.572, -8.349, 5.5], [2.576, -12.264, 5.5], [-0.549, -8.839, 5.764], [-1.634, -4.924, 5.764], [3.514, -8.839, 5.764], [2.429, -4.924, 5.764], [-4.612, -8.839, 5.764], [0.536, -12.755, 5.764], [0.45, -10.714, 5.913], [-0.635, -6.798, 5.913], [-1.72, -2.883, 5.913], [3.428, -6.798, 5.913], [-3.613, -10.714, 5.913], [-4.698, -6.798, 5.913], [2.47, -10.124, 6.981], [1.384, -6.208, 6.981], [0.299, -2.293, 6.981], [-0.508, -14.039, 6.981], [-1.593, -10.124, 6.981], [-2.678, -6.208, 6.981], [-1.627, -8.019, 7.244], [-2.712, -4.103, 7.244], [2.436, -8.019, 7.244], [1.351, -4.103, 7.244], [-5.69, -8.019, 7.244], [-0.542, -11.934, 7.244], [0.401, -8.545, 7.56], [-0.684, -4.63, 7.56], [4.464, -8.545, 7.56], [3.379, -4.63, 7.56], [-3.662, -8.545, 7.56], [1.486, -12.46, 7.56], [0.399, -10.622, 8.609], [-0.686, -6.707, 8.609], [-1.772, -2.791, 8.609], [3.376, -6.707, 8.609], [-3.664, -10.622, 8.609], [-4.749, -6.707, 8.609], [2.435, -11.122, 8.866], [1.35, -7.207, 8.866], [0.265, -3.292, 8.866], [5.413, -7.207, 8.866], [-1.628, -11.122, 8.866], [-2.713, -7.207, 8.866], [2.377, -9.03, 9.126], [1.292, -5.115, 9.126], [0.207, -1.2, 9.126], [-0.6, -12.946, 9.126], [-1.685, -9.03, 9.126], [-2.77, -5.115, 9.126], [0.324, -8.465, 10.237], [-0.763, -4.55, 10.231], [4.385, -8.47, 10.221], [3.3, -4.55, 10.219], [-3.738, -8.468, 10.221], [1.409, -12.378, 10.228], [1.352, -10.297, 10.466], [0.265, -6.384, 10.463], [-0.819, -2.47, 10.463], [4.33, -6.388, 10.457], [-2.709, -10.298, 10.463], [-3.795, -6.382, 10.466], [-0.67, -10.777, 10.741], [-1.759, -6.864, 10.742], [3.384, -10.779, 10.741], [2.3, -6.87, 10.737], [1.22, -2.956, 10.736], [0.418, -14.704, 10.735], [2.256, -8.954, 11.802], [1.174, -5.042, 11.789], [0.098, -1.13, 11.779], [-0.701, -12.874, 11.765], [-1.791, -8.954, 11.789], [-2.881, -5.038, 11.794], [0.23, -9.456, 12.188], [-0.865, -5.541, 12.178], [4.285, -9.458, 12.154], [3.22, -5.537, 12.128], [-3.817, -9.456, 12.147], [1.33, -13.372, 12.158], [1.306, -11.257, 12.378], [0.208, -7.338, 12.382], [-0.87, -3.425, 12.371], [4.3, -7.351, 12.353], [-2.734, -11.264, 12.357], [-3.822, -7.35, 12.361], [-0.722, -10.698, 13.559], [-1.821, -6.773, 13.554], [3.319, -10.692, 13.519], [2.256, -6.789, 13.462], [1.175, -2.882, 13.484], [0.37, -14.621, 13.508], [-0.834, -8.627, 13.55], [-1.926, -4.698, 13.557], [3.231, -8.628, 13.55], [2.148, -4.746, 13.535], [-4.892, -8.672, 13.529], [0.255, -12.57, 13.522], [1.216, -9.084, 13.976], [0.128, -5.161, 13.952], [-0.96, -1.264, 13.929], [-1.743, -13.036, 13.904], [-2.824, -9.136, 13.945], [-3.916, -5.198, 13.956], [-1.216, -14.851, 15.779], [3.041, -9.8, 16.06], [0.356, -18.396, 15.902], [2.213, -15.303, 15.683], [4.444, -13.146, 16.093], [-2.775, -11.391, 15.728], [5.456, -16.779, 16.101], [1.363, -6.602, 15.927], [0.769, -12.025, 15.968], [-3.945, -13.479, 18.919], [0.85, -9.259, 18.986], [-1.84, -16.08, 18.866], [-0.609, -12.623, 18.913], [2.883, -11.89, 18.921], [0.179, -18.757, 19.031], [1.473, -15.251, 18.83], [4.938, -14.548, 18.992], [-2.722, -10.049, 18.835], [-1.261, -14.39, 21.773], [3.402, -10.04, 21.773], [0.816, -17.0, 21.773], [2.109, -13.52, 21.773], [5.48, -12.65, 21.773], [-3.339, -11.78, 21.773], [4.187, -16.13, 21.773], [1.324, -7.43, 21.773], [0.032, -10.91, 21.773], [-3.077, -13.81, 24.531], [1.586, -9.46, 24.531], [-0.999, -16.42, 24.531], [0.293, -12.94, 24.531], [3.664, -12.07, 24.531], [1.078, -19.03, 24.531], [2.371, -15.55, 24.531], [5.741, -14.68, 24.531], [-1.784, -10.33, 24.531]]}, "structure_relaxed_by_DFT": {"cell_angstrom": [[-5.956, -7.831, 0.0], [6.233, -7.831, 0.0], [0.0, 0.0, 30.031]], "elements": ["Ni", "Ni", "Ni", "Ni", "Ni", "Ni", "B", "B", "B", "B", "B", "B", "Ni", "Ni", "Ni", "Ni", "Ni", "Ni", "Ni", "Ni", "Ni", "Ni", "Ni", "Ni", "B", "B", "B", "B", "B", "B", "Ni", "Ni", "Ni", "Ni", "Ni", "Ni", "Ni", "Ni", "Ni", "Ni", "Ni", "Ni", "B", "B", "B", "B", "B", "B", "Ni", "Ni", "Ni", "Ni", "Ni", "Ni", "Ni", "Ni", "Ni", "Ni", "Ni", "Ni", "B", "B", "B", "B", "B", "B", "Ni", "Ni", "Ni", "Ni", "Ni", "Ni", "Ni", "Ni", "Ni", "Ni", "Ni", "Ni", "B", "B", "B", "B", "B", "B", "Ni", "Ni", "Ni", "Ni", "Ni", "Ni", "Ni", "Ni", "Ni", "Ni", "Ni", "Ni", "B", "B", "B", "B", "B", "B", "Ni", "Ni", "Ni", "Ni", "Ni", "Ni", "Tl", "Tl", "Tl", "Tl", "Tl", "Tl", "Tl", "Tl", "Tl", "Tl", "Tl", "Tl", "Tl", "Tl", "Tl", "Tl", "Tl", "Tl", "Tl", "Tl", "Tl", "Tl", "Tl", "Tl", "Tl", "Tl", "Tl", "Tl", "Tl", "Tl", "Tl", "Tl", "Tl", "Tl", "Tl", "Tl"], "positions_angstrom": [[1.491, -8.349, 5.5], [0.406, -4.434, 5.5], [5.554, -8.349, 5.5], [-1.487, -12.264, 5.5], [-2.572, -8.349, 5.5], [2.576, -12.264, 5.5], [-0.549, -8.839, 5.764], [-1.634, -4.924, 5.764], [3.514, -8.839, 5.764], [2.429, -4.924, 5.764], [-4.612, -8.839, 5.764], [0.536, -12.755, 5.764], [0.45, -10.714, 5.913], [-0.635, -6.798, 5.913], [-1.72, -2.883, 5.913], [3.428, -6.798, 5.913], [-3.613, -10.714, 5.913], [-4.698, -6.798, 5.913], [2.47, -10.124, 6.981], [1.384, -6.208, 6.981], [0.299, -2.293, 6.981], [-0.508, -14.039, 6.981], [-1.593, -10.124, 6.981], [-2.678, -6.208, 6.981], [-1.627, -8.019, 7.244], [-2.712, -4.103, 7.244], [2.436, -8.019, 7.244], [1.351, -4.103, 7.244], [-5.69, -8.019, 7.244], [-0.542, -11.934, 7.244], [0.401, -8.545, 7.56], [-0.684, -4.63, 7.56], [4.464, -8.545, 7.56], [3.379, -4.63, 7.56], [-3.662, -8.545, 7.56], [1.486, -12.46, 7.56], [0.399, -10.622, 8.609], [-0.686, -6.707, 8.609], [-1.772, -2.791, 8.609], [3.376, -6.707, 8.609], [-3.664, -10.622, 8.609], [-4.749, -6.707, 8.609], [2.435, -11.122, 8.866], [1.35, -7.207, 8.866], [0.265, -3.292, 8.866], [5.413, -7.207, 8.866], [-1.628, -11.122, 8.866], [-2.713, -7.207, 8.866], [2.377, -9.03, 9.126], [1.292, -5.115, 9.126], [0.207, -1.2, 9.126], [-0.6, -12.946, 9.126], [-1.685, -9.03, 9.126], [-2.77, -5.115, 9.126], [0.321, -8.466, 10.224], [-0.763, -4.554, 10.22], [4.385, -8.47, 10.213], [3.299, -4.551, 10.21], [-3.74, -8.467, 10.214], [1.407, -12.379, 10.217], [1.353, -10.298, 10.455], [0.267, -6.388, 10.452], [-0.817, -2.475, 10.45], [4.33, -6.389, 10.449], [-2.707, -10.3, 10.456], [-3.795, -6.384, 10.457], [-0.667, -10.783, 10.733], [-1.757, -6.869, 10.734], [3.387, -10.783, 10.731], [2.303, -6.876, 10.73], [1.223, -2.962, 10.732], [0.418, -14.707, 10.73], [2.263, -8.959, 11.79], [1.182, -5.049, 11.777], [0.105, -1.133, 11.767], [-0.699, -12.874, 11.755], [-1.782, -8.956, 11.774], [-2.875, -5.04, 11.777], [0.248, -9.467, 12.13], [-0.846, -5.552, 12.12], [4.307, -9.467, 12.097], [3.232, -5.551, 12.083], [-3.799, -9.469, 12.097], [1.348, -13.383, 12.1], [1.317, -11.267, 12.346], [0.227, -7.348, 12.353], [-0.852, -3.435, 12.342], [4.306, -7.359, 12.331], [-2.722, -11.276, 12.336], [-3.816, -7.364, 12.34], [-0.694, -10.71, 13.529], [-1.796, -6.786, 13.517], [3.344, -10.7, 13.474], [2.273, -6.798, 13.457], [1.198, -2.891, 13.467], [0.387, -14.634, 13.482], [-0.809, -8.646, 13.504], [-1.907, -4.713, 13.508], [3.249, -8.642, 13.518], [2.17, -4.759, 13.506], [-4.868, -8.691, 13.497], [0.279, -12.591, 13.477], [1.223, -9.088, 13.952], [0.133, -5.17, 13.916], [-0.954, -1.279, 13.892], [-1.74, -13.049, 13.882], [-2.818, -9.136, 13.916], [-3.918, -5.199, 13.922], [-1.23, -14.898, 15.706], [2.99, -9.808, 16.021], [0.339, -18.366, 15.871], [2.197, -15.228, 15.622], [4.467, -13.118, 16.011], [-2.78, -11.339, 15.656], [5.414, -16.66, 16.035], [1.378, -6.545, 15.918], [0.681, -11.937, 15.883], [-3.791, -13.57, 18.803], [0.973, -9.32, 18.817], [-1.672, -16.18, 18.702], [-0.487, -12.748, 18.736], [2.99, -11.951, 18.719], [0.366, -18.832, 18.884], [1.625, -15.333, 18.704], [5.085, -14.596, 18.792], [-2.583, -10.125, 18.684], [-1.345, -14.353, 21.493], [3.318, -10.003, 21.493], [0.733, -16.964, 21.493], [2.026, -13.483, 21.493], [5.396, -12.613, 21.493], [-3.422, -11.743, 21.493], [4.103, -16.093, 21.493], [1.241, -7.393, 21.493], [-0.052, -10.873, 21.493], [-3.161, -13.773, 24.251], [1.502, -9.423, 24.251], [-1.083, -16.384, 24.251], [0.21, -12.903, 24.251], [3.58, -12.033, 24.251], [0.995, -18.994, 24.251], [2.287, -15.513, 24.251], [5.658, -14.643, 24.251], [-1.868, -10.293, 24.251]]}, "work_of_adhesion_is_capped": "The calculated work to part is larger than the metal's own work of cohesion, so the work of adhesion is the latter. The work to part is the interface's, and a margin of under about 0.1 J/m² doesn't settle which would break first.", "notes_on_the_results": {"warnings": ["The first layer's atoms have moved sideways against one another by 1.0 Å in rms, so that layer has turned or rearranged under the rest of the film, and the results are for that structure. In PET-MAD this placing takes 1.68 J/m² to part, against a median of 1.64 for all 16."]}, "run_times": ["search of a film's placings with PET-MAD (144 atoms): 96 s on 16 vCPUs (Intel Xeon).", "r²SCAN+rVV10 relaxation of a slab, 5 runs (36 to 144 atoms): 67 to 1,126 s each on 16 vCPUs (AMD EPYC, Intel Xeon)."]}